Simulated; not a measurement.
{"formula": "AcCdBiO", "space_group": "P4/nmm", "property": "relaxed structure and formation energy", "method": {"name": "r²SCAN+rVV10", "program": "our DFT code", "known_error": "On compounds with a large volume per atom in our tests, it missed measured formation enthalpies by 0.06 eV per atom and volumes by 1.7% on average."}, "notes": ["A learned potential took the relaxation's first steps, and DFT finished it. No distortion of lower symmetry was looked for, except any that an order of spins or orbitals brings, so the crystal may be unstable against one.", "The values with spin–orbit coupling rest on a further run, with no atom moved. All the others leave it out. In our tests on six compounds, our DFT code and VASP differed by 0.01 eV per atom on average in the coupling's effect on the formation energy.", "The hull is built from a list of measured and predicted phases of these elements, in the same method. Most of those were relaxed by a learned potential and then loosely by DFT, which in a few left the potential's cell as it was.", "Without spin–orbit coupling, which lowers free atoms of Tl, Pb, Bi and Po, the cohesive energy is too high.", "The formation energy is relative to fcc Ac, hcp Cd, rhombohedral Bi and O₂ molecules.", "Our list of phases has no other structure of this formula, so none was compared.", "Actinium has no stable isotope, so this crystal is radioactive.", "Its two gaps alone don't show whether spin–orbit coupling has inverted the bands.", "Without spin–orbit coupling, the gap in r²SCAN+rVV10 of a compound of Pb, Bi or Po can be far wider than the real one, as it is in PbTe and Bi₂Te₃.", "With spin–orbit coupling a gap in r²SCAN+rVV10 is usually too narrow, unless the bands are inverted, so it needn't be nearer the real one than the gap without."], "values": {"formation_energy_eV_per_atom": -1.867, "energy_above_hull_meV_per_atom": 0, "cohesive_energy_eV_per_atom": 4.51, "band_gap_eV": 0.87, "gap_is_direct": true, "least_direct_gap_eV": 0.87, "density_g_per_cm3": 9.4, "volume_Å3_per_atom": 24.93, "magnetic_order": "none", "formation_energy_with_spin_orbit_eV_per_atom": -1.854, "band_gap_with_spin_orbit_eV": 0.27, "least_direct_gap_with_spin_orbit_eV": 0.27, "dimensions_of_bonding": 3, "is_polar": false, "nearest_neighbours_Å": {"Ac–O": 2.52, "Cd–Bi": 2.97}, "neighbours": {"Ac": "4 O at 2.52 Å, 4 Bi at 3.67 Å and 4 Ac at 3.92 Å [1 more Bi at 4.20 Å]", "Cd": "4 Bi at 2.97 Å and 4 Cd at 3.16 Å", "Bi": "4 Cd at 2.97 Å and 4 Ac at 3.67 Å [1 more Ac at 4.20 Å]", "O": "4 Ac at 2.52 Å [OAc₄ tetrahedron, angles 102 to 125°]"}, "lowest_mixture_of_other_formulas": [{"formula": "Ac2BiO2", "space_group": "I4/mmm", "share_of_atoms": 0.625, "formation_energy_eV_per_atom": -2.918, "structure_is_by_analogy": true}, {"formula": "Cd", "share_of_atoms": 0.25}, {"formula": "Bi", "share_of_atoms": 0.125}], "energy_above_that_mixture_meV_per_atom": -43}, "structure": {"origin_choice": 2, "cell": {"a": 4.466, "c": 10}, "sites": [["Ac", "2c", 0.25, 0.25, 0.3836], ["Cd", "2a", 0.75, 0.25, 0], ["Bi", "2c", 0.25, 0.25, 0.804], ["O", "2b", 0.75, 0.25, 0.5]], "relaxed_in": "r²SCAN+rVV10", "before_relaxation": {"source": "a calculated one from the Alexandria database", "space_group": "P4/nmm", "origin_choice": 2, "cell": {"a": 4.51, "c": 10.196}, "sites": [["Ac", "2c", 0.25, 0.25, 0.3862], ["Cd", "2a", 0.75, 0.25, 0], ["Bi", "2c", 0.25, 0.25, 0.8031], ["O", "2b", 0.75, 0.25, 0.5]]}}, "notes_on_the_results": {"notes": ["Through its 4 O, Ac shares edges with 4 Ac, and corners with 4 Ac (Ac–O–Ac 125°). That count leaves out Cd and Bi.", "The relaxed crystal is itself among the listed phases, one from Alexandria.", "No moments survive from a start with parallel spins.", "The band gap is direct, at Γ."]}, "run_times": {"relaxation_and_ground_state": ["The learned potential PET-MAD, first guess at the structure, which DFT may not use (8 atoms): 8 s on 4 vCPUs (Intel Xeon).", "Our DFT code, r²SCAN+rVV10 single point, 4 runs (8 atoms): from 14 s (64 k-points) to 32 s (75 k-points, spin-polarised) on 4 vCPUs (Intel Xeon), summing to 97 s.", "Our DFT code, r²SCAN+rVV10 relaxation (8 atoms, 100 k-points, 8 steps): 1.7 min on 4 vCPUs (Intel Xeon).", "Our DFT code, r²SCAN+rVV10 single point with band energies, 4 runs (8 atoms, 147 k-points): from 17 s (bands at 4 k-points) to 43 s (bands at 72 k-points) on 4 vCPUs (Intel Xeon), summing to 1.7 min.", "Our DFT code, r²SCAN+rVV10+SOC single point with band energies, 2 runs (8 atoms, 64 k-points): 45 s (bands at 10 k-points) and 2.8 min (with a search for the band edges over many further k-points) on 16 vCPUs (Intel Xeon).", "Together these used 77 vCPU-minutes."]}}